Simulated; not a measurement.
{"formula": "Rb2ScPuS4", "space_group": "P2/m", "property": "altermagnetism and spin splitting", "method": {"name": "r²SCAN+rVV10", "program": "dft", "known_error": "Its classing of a given order agreed with a second analysis for all 137 antiferromagnets in our tests, so it is as sure as the calculated order and structure."}, "notes": ["These values belong to the calculated collinear order, which may well not be the real one, and another order would have others.", "The values leave out spin–orbit coupling.", "The remaining notes are on the crystal's structure and ground state.", "A partly filled 5f shell has several states in r²SCAN, and a calculation can end in one that is up to 0.1 eV per atom above the lowest, with another gap and another ranking of the magnetic orders.", "The moments on plutonium are the spins alone, without the orbital moment, which opposes the spin and is usually as large or larger. The real moments on plutonium, and their order, may be quite different, or they may vanish. With five 5f electrons plutonium's real moment is about 1 μB at most, and with six it is zero, so a larger spin here doesn't mean a larger real moment.", "r²SCAN puts the filled 5f levels of plutonium too high and the empty ones too low, so the real gap may be much wider than r²SCAN's.", "With spin–orbit coupling a gap in r²SCAN+rVV10 is usually too narrow, so it needn't be nearer the real one than the gap without.", "r²SCAN+rVV10 can choose the wrong magnetic order, or give one to a crystal that really has none."], "caution": "The crystal's structure or ground state is in some doubt; see the notes after the results.", "structure": {"cell": {"a": 6.959, "b": 3.984, "c": 7.9, "beta": 106.76}, "sites": [["Rb", "1a", 0, 0, 0], ["Rb", "1e", 0.5, 0.5, 0], ["Sc", "1f", 0, 0.5, 0.5], ["Pu", "1g", 0.5, 0, 0.5], ["S", "2m", 0.2141, 0, 0.6864], ["S", "2n", 0.2511, 0.5, 0.3077]], "relaxed_in": "r²SCAN+rVV10", "starting_structure": "a calculated one from the Alexandria database"}, "values": {"is_altermagnet": false, "largest_spin_moment_within_a_sphere_μB": 4.69}, "ground_state": {"method": "r²SCAN+rVV10", "program": "dft", "energy_above_hull_meV_per_atom": 19, "magnetic_order": "antiferromagnetic"}, "notes_on_the_results": {"notes": ["In the calculated order, spins are opposed in all of the Pu–Pu pairs at 3.98 Å. The real crystal's pattern can be another.", "It isn't an altermagnet, since a translation takes one spin's atoms to the other's, which makes the two spins' bands the same at every k-point. None of the orders that were searched is one.", "The remaining notes are on the crystal's structure and ground state.", "The ground state's band edges weren't searched for again with spin–orbit coupling, so its gap with that may be too wide."]}}